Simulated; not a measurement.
{"formula": "W3Mo", "space_group": "P4/mmm", "property": "surface energy and work function", "of": {"face": "(1 0 0)", "terminations": ["2 W, with WMo at 2.24 Å beneath it as cut", "WMo, with 2 W at 2.24 Å beneath it as cut"]}, "method": {"name": "r²SCAN on a slab", "program": "dft", "known_error": "In our r²SCAN tests, work functions were 0.2 eV too low on average and up to 0.7 (37 faces of 16 crystals), and five elements' mean surface energies within 21% of measurement; compounds' are untested."}, "notes": ["The surface stress is rough: in our test on one face of a metal, it went from 0.8 to 1.9 N/m with the mesh and the thickness.", "The cut breaks 28.2 W–Mo (2.74 to 3.16 Å) and 28.2 W–W (2.74 to 3.16 Å) bonds per nm², for the two new faces together.", "The slab's two sides differ, so its energy and stress are their means, and any pair of numbers is in the order of the terminations.", "The slab is bare and stoichiometric. A learned potential (PET-OMat) chose its cut and starting positions, from which r²SCAN relaxed it, with its middle held. A reconstruction may have been missed, and no other thickness was tried.", "The values leave out spin–orbit coupling."], "values": {"mean_surface_energy_J_per_m2": 3.4, "work_function_eV": [4.88, 4.7], "mean_tensile_surface_stress_averaged_over_directions_N_per_m": 4.0, "outer_atoms_move_out_from_slab_middle_A": [{"W": -0.08}, {"W": -0.1, "Mo": -0.07}]}, "structure": {"cell": {"a": 4.475, "c": 3.164}, "sites": [["W", "1a", 0, 0, 0], ["W", "2e", 0, 0.5, 0.5], ["Mo", "1c", 0.5, 0.5, 0]], "relaxed_in": "r²SCAN", "starting_structure": "a calculated one from the Alexandria database", "slab": {"atoms": 12, "thickness_A": 13.4, "surface_cell": {"a": 3.16, "b": 4.48, "gamma": 90.0}}}, "ground_state": {"method": "r²SCAN", "program": "dft", "energy_above_hull_meV_per_atom": 3, "magnetic_order": "none"}, "run_times": {"this_property": ["The learned potential PET-OMat, first guess at the structure, which DFT may not use (4 atoms): 10 s on 4 vCPUs (AMD EPYC).", "The learned potential PET-OMat, screening and relaxations of candidate slabs, 3 runs (at most 112 atoms): from 33 s (1 face) to 67 s (13 faces) on 16 vCPUs (Intel Xeon), summing to 2.3 min.", "r²SCAN relaxation in a fixed cell, 6 runs (cell with vacuum): from 19 s (12 atoms, 108 k-points, 5 steps) to 2.4 min (40 atoms, 45 k-points, 7 steps) on 16 vCPUs (AMD EPYC), summing to 7.8 min.", "r²SCAN single point, 8 runs: from 14 s (8 atoms, 1,911 k-points) to 2.8 min (40 atoms, 90 k-points, cell with vacuum) on 16 vCPUs (AMD EPYC), summing to 7.8 min.", "r²SCAN single point, 4 runs: from 13 s (4 atoms, 3,549 k-points) to 46 s (8 atoms, 1,701 k-points) on 4 vCPUs (AMD EPYC), summing to 1.7 min.", "Together these used 4.9 vCPU-hours.", "These runs were for 6 cuts of its faces together."]}}